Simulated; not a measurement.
{"material": "amorphous Al₆₉Si₂₃Ca₈ oxide", "nominal_atomic_percent": {"Al": 26.8, "Ca": 3.11, "O": 61.17, "Si": 8.93}, "how_its_cells_were_made": "The learned potential PET-MAD-S 1.6 cooled 6 melts of about 100 atoms (starting temperature 3500 to 4000 K) at 77 to 89 K/ps, with its pressure corrected to DFT's, to 45% of their starting temperature, and then to 300 K in a few ps. VASP, in r²SCAN+rVV10 without spin, then relaxed each glass's atoms and volume at 0 K. Springs kept the hot anions from pairing. So fast a quench leaves more disorder than a real glass has, and the composition may really crystallise or unmix.", "cell": "Number 1 of 6. One cell's values scatter about the glass's.", "atoms_in_the_cell": {"Al": 26, "Ca": 3, "O": 60, "Si": 9}, "structure": {"method": "A learned potential's quench, last relaxed in r²SCAN+rVV10 by our DFT code.", "cubic_cell_side_angstrom": 10.451, "positions_angstrom": {"Al": [[6.26, 0.69, 2.81], [6.62, 0.58, 8.17], [5.56, 8.4, 9.81], [9.38, 4.18, 0.69], [9.66, 7.81, 1.21], [3.9, 7.61, 6.54], [5.85, 2.09, 5.27], [6.5, 5.28, 9.69], [1.05, 6.1, 6.19], [8.61, 8.99, 9.17], [10.07, 0.71, 1.16], [2.14, 1.69, 9.97], [3.57, 1.69, 7.24], [3.8, 10.15, 4.79], [5.15, 2.67, 0.76], [0.14, 2.99, 6.95], [2.78, 3.0, 2.03], [7.76, 5.4, 4.21], [1.42, 1.5, 4.78], [8.97, 10.06, 3.29], [5.62, 3.22, 8.18], [9.31, 5.71, 8.72], [7.63, 4.19, 6.65], [2.76, 4.74, 7.88], [0.41, 8.21, 7.52], [8.82, 2.37, 4.16]], "Ca": [[3.54, 9.93, 1.39], [2.86, 4.09, 5.1], [1.18, 8.37, 3.79]], "O": [[9.36, 9.21, 7.52], [4.14, 5.76, 3.73], [9.2, 4.2, 7.48], [8.27, 3.86, 4.89], [9.11, 6.43, 4.0], [2.68, 0.75, 8.59], [5.51, 3.76, 9.94], [3.95, 9.13, 9.62], [7.96, 6.87, 8.12], [5.44, 7.37, 7.28], [1.45, 8.89, 8.71], [1.91, 3.28, 9.3], [4.45, 3.74, 2.08], [9.39, 1.28, 2.8], [2.05, 2.01, 6.33], [9.7, 4.38, 2.43], [2.16, 2.56, 3.55], [4.02, 8.24, 4.86], [2.96, 6.12, 6.62], [6.29, 1.6, 1.38], [1.03, 5.54, 4.39], [7.11, 1.58, 4.12], [9.35, 9.79, 4.93], [3.13, 8.0, 2.5], [3.51, 1.93, 0.71], [1.29, 0.81, 0.74], [7.52, 8.2, 5.89], [7.32, 9.7, 2.87], [4.49, 1.03, 5.77], [9.21, 0.1, 10.05], [7.38, 0.23, 6.62], [10.24, 2.18, 5.26], [6.64, 4.97, 2.94], [7.03, 5.75, 5.79], [1.31, 4.37, 6.82], [4.7, 0.1, 3.31], [0.34, 6.81, 2.11], [0.1, 6.49, 7.68], [2.63, 5.64, 9.37], [9.51, 2.42, 0.31], [2.09, 10.37, 4.39], [5.76, 6.74, 10.13], [10.23, 1.81, 8.22], [0.1, 5.02, 10.05], [5.1, 1.44, 8.32], [8.17, 5.0, 10.17], [5.82, 7.56, 3.13], [7.59, 1.82, 8.94], [1.89, 4.26, 1.29], [6.57, 2.77, 6.66], [9.58, 7.79, 9.94], [1.06, 7.89, 5.92], [10.02, 9.42, 2.02], [5.74, 9.08, 1.01], [6.86, 9.41, 9.0], [6.53, 4.75, 8.01], [3.95, 3.5, 7.43], [7.99, 7.56, 1.62], [3.45, 9.26, 7.02], [5.03, 3.49, 4.54]], "Si": [[9.11, 1.63, 9.34], [2.87, 9.56, 8.5], [6.71, 8.36, 2.06], [10.33, 5.69, 3.21], [8.38, 9.51, 6.2], [1.68, 4.65, 10.2], [4.25, 7.39, 3.44], [5.18, 4.52, 3.31], [6.95, 7.01, 6.86]]}}, "density": {"method": "The volume that VASP's r²SCAN+rVV10 gave after the learned potential's quench.", "known_error": "It was 4% from the measured density (root mean square) in 45 oxide glasses and dense films.", "g_per_cm3": 2.96}, "thermal_conductivity": {"method": "Calculated by the harmonic theory of Allen and Feldman, in r²SCAN+rVV10 without spin, by our plane-wave PAW DFT code. That relaxed the cell's atoms again at its volume, to 0.003 eV/Å, and found its force constants by perturbation theory, at 500 eV and Γ. They were interpolated to 4×4×4 wavevectors, with the long-ranged forces of the Born charges. A mode's diffusivity sums its couplings to the others by the heat flux, and we gave that sum's delta function a Gaussian's standard deviation of 1.5 meV, which is four spacings of the lower half of the modes. The modes have Bose–Einstein statistics, and the structure is frozen at every temperature. Anharmonicity, the long free paths of sound waves, any electrons' heat and a film's interfaces are left out.", "known_error": "It usually reads low, and it failed its check on films. For about 55 bulk oxide glasses at room temperature, it gave a median 0.8 of the measured value, and 0.65 to 1.1 for eight in ten. About a quarter of those were measured as diffusivities, which we multiplied by our own heat capacities. For 19 oxide and nitride films the median was 0.8 too, but that range was 0.5 to 1.6, and it predicted the changes between one laboratory's films no better than assuming none. In–Zn and In–Ga–Zn oxides read 0.45 to 0.75, and no oxide of Hf or Zr could be checked. Other temperatures are nearly unchecked, and the cold values can be much lower still, as Si₃N₄'s was at 100 K.", "cautions": ["Some of these results are doubtful; see the notes after them."], "at_300_k_w_per_m_k": 1.24, "along_x_y_and_z_at_300_k_w_per_m_k": [1.2, 1.27, 1.26], "by_temperature_w_per_m_k": {"100 K": 0.532, "150 K": 0.799, "200 K": 0.995, "250 K": 1.14, "300 K": 1.24, "400 K": 1.38, "500 K": 1.46, "600 K": 1.51}, "notes_on_the_results": {"cautions": ["In this cell, some interpolated modes away from Γ are imaginary, and are left out."]}}, "dielectric_response": {"method": "Perturbation theory in r²SCAN+rVV10 by our DFT code, on a shifted 2×2×2 mesh, with the ions' part from the harmonic modes at Γ. One soft mode can dominate that part in a cell.", "known_error": "These weren't themselves checked against measurements. In 356 oxide cells both constants were a median 2% above those of a method in VASP, whose static constant erred by about 25% against measured oxides. That one was 1.6 to 1.8 times too high for five of nine films with much La or Zr, and only 0.4 to 0.6 of the four highest measured constants, those of Nb₂O₅, SrTa₂O₆, LaLuO₃ and a bismuth borate.", "electronic_dielectric_constant": 2.69, "static_dielectric_constant": 7.89, "mean_born_charges_e": {"Al": 2.74, "Ca": 2.37, "O": -1.77, "Si": 3.12}}, "run_times": ["r²SCAN+rVV10 relaxation, perturbation theory with a field and Allen–Feldman sums in our DFT code (98 atoms): 373 s on 16 vCPUs (AMD EPYC)."]}